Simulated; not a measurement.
{"material": "amorphous Ge₄₄Se₅₆", "family": "infrared chalcogenide glasses", "design": {"base": "Ge", "second": "Se", "second_percent": 56, "third": null, "third_percent": 0, "fourth": null, "fourth_percent": 0}, "nominal_atomic_percent": {"Ge": 44.0, "Se": 56.0}, "method": "One cell of this glass, which learned potentials quenched from the melt and DFT then relaxed. One cell's values scatter about the glass's. The melts were cooled under a load, which was chosen to bring six trial glasses near their measured densities. So fast a quench leaves more disorder than a real glass has, and the composition may really crystallise or unmix. VASP then calculated the cells in r²SCAN+rVV10 at one k-point, without spin. A cell counts as relaxed if no force is over 0.15 eV/Å. A learned potential proposes how the ions follow a strain or a field, and directions in which it slides are pinned. That can leave one cell's modulus a fifth too high. The moduli are Voigt's averages, an upper bound. Neighbours are counted within 0.4 Å of the sum of their covalent radii but not across four-membered rings, and their means are over the atoms. The mean bond length averages each kind of bond's median. The formation energy is from the elements' crystals and molecules, whose runs had their own cutoff and k-meshes, with no correction. The electrons' responses are plain r²SCAN's. The spectrum is of independent electrons on a finer mesh, with the empty bands raised by HSE06's shift. Tauc's line is fitted where α is 100,000 to 400,000 per cm. The index is at 1550 nm, from that spectrum alone. The index leaves out the defects' absorption, below the Tauc gap or under 0.25 eV in r²SCAN. A nearly gapless cell's index can be a fifth from the others'.", "check_against_measurements": {"summary": "Against measurements on chalcogenide films and glasses, this method's mean error, and its root-mean-square error in a change, were: density 3% low and 4% (32 cases, and 1 with no value); Young's modulus 14% low and 20% (32 cases); index 7% high and 11% (18 cases); dielectric constant κ 4% high and 24% (8 cases, and 2 with no value); Tauc gap 22% low and 29% (27 cases). Over amorphous materials of all sorts, they were 1% high and 2% for 50 bond lengths, and 1% high and 13% for 53 coordination numbers. Between like materials the Tauc gap did no better than predicting no change. There were too few cases to judge dielectric constant κ. No formation energy or thermal conductivity was compared.", "properties": {"density": {"bar": "met", "least_change_taken_as_resolved": "10%"}, "Young's modulus": {"bar": "missed, with an error in a change of 20%, against a bar of 13% and 44% for predicting no change", "least_change_taken_as_resolved": "22%"}, "refractive index": {"bar": "missed, with an error in a change of 11%, against a bar of 3.5% and 22% for predicting no change", "least_change_taken_as_resolved": "13%"}, "mean bond length": {"bar": "missed, with an error in a change of 2.7% among films, against a bar of 2% and 22% for predicting no change", "least_change_taken_as_resolved": "4%"}, "mean coordination number": {"bar": "missed, with an error in a change of 13% (15% among films), against a bar of 10% and 69% for predicting no change", "least_change_taken_as_resolved": "17%"}}, "failed": {"Tauc gap, between like materials": "an error in a change of 29%, against a bar of 9% and 24% for predicting no change"}}, "atoms_in_the_cell": {"Ge": 44, "Se": 56}, "density_g_per_cm3": 4.625, "youngs_modulus_gpa": 27.141, "mean_coordination": 2.88, "mean_bond_length_angstrom": 2.452, "formation_energy_ev_per_atom": -0.158, "static_dielectric_constant": 16.336, "refractive_index": 3.055, "tauc_gap_ev": 1.135, "bulk_modulus_gpa": 19.42, "shear_modulus_gpa": 10.71, "electronic_dielectric_constant": 8.825, "hse06_gap_between_levels_at_gamma_ev": 1.318, "failures": [], "structure_from_the_learned_potential": {"cubic_cell_side_angstrom": 13.928, "positions_angstrom": {"Ge": [[1.495, 1.818, 4.957], [10.419, 12.441, 2.26], [11.279, 6.943, 11.631], [11.736, 10.091, 9.736], [0.625, 5.967, 6.641], [13.879, 4.106, 0.108], [2.275, 1.18, 12.428], [1.633, 4.895, 2.992], [0.997, 7.466, 12.038], [12.771, 9.432, 5.625], [13.366, 13.749, 9.417], [3.087, 0.439, 8.017], [5.845, 13.485, 4.98], [10.838, 13.903, 9.476], [5.231, 12.721, 10.938], [8.695, 3.519, 5.373], [6.874, 8.023, 10.981], [1.369, 3.317, 9.57], [4.865, 1.551, 13.361], [12.349, 12.447, 0.777], [1.45, 12.832, 1.127], [4.413, 5.096, 5.655], [0.037, 12.578, 7.002], [10.478, 8.866, 3.491], [6.755, 4.427, 6.621], [9.989, 5.352, 8.237], [8.323, 6.022, 2.584], [4.538, 10.8, 8.165], [10.493, 4.321, 0.234], [4.994, 13.762, 2.623], [8.36, 11.293, 10.599], [11.42, 12.181, 12.448], [4.894, 1.26, 6.614], [6.428, 10.141, 2.706], [7.936, 12.83, 13.789], [4.107, 9.145, 11.589], [3.344, 5.232, 0.134], [4.042, 9.258, 4.673], [7.008, 5.026, 13.3], [3.589, 8.123, 7.66], [9.249, 1.209, 6.228], [12.755, 6.697, 9.57], [11.265, 12.351, 4.572], [11.98, 5.614, 3.023]], "Se": [[10.1, 10.243, 12.167], [8.393, 7.647, 4.244], [3.895, 2.648, 4.896], [10.043, 11.745, 8.711], [0.919, 7.953, 9.72], [11.805, 4.521, 12.237], [13.551, 11.687, 4.487], [11.356, 7.519, 7.823], [4.721, 7.175, 10.4], [8.179, 6.149, 11.602], [7.927, 9.2, 9.285], [8.192, 3.683, 3.07], [11.507, 0.486, 5.773], [5.424, 7.778, 5.94], [6.836, 0.649, 12.28], [8.178, 13.239, 5.262], [2.251, 3.21, 1.45], [13.865, 1.675, 10.923], [0.292, 4.082, 4.81], [2.619, 12.266, 7.056], [13.37, 4.558, 8.436], [5.001, 3.96, 12.521], [10.258, 0.214, 11.811], [10.247, 6.547, 1.156], [2.716, 13.164, 3.134], [10.313, 10.368, 5.591], [5.794, 12.084, 1.141], [10.602, 4.7, 5.9], [7.579, 6.166, 7.904], [3.538, 6.113, 3.655], [13.626, 0.516, 1.037], [4.041, 9.28, 2.381], [13.302, 11.809, 11.011], [3.723, 0.848, 10.32], [5.767, 11.039, 5.212], [8.487, 3.195, 13.619], [12.929, 8.087, 13.053], [6.066, 12.671, 8.598], [13.533, 10.321, 7.825], [9.367, 10.387, 1.842], [2.941, 5.436, 7.524], [9.075, 0.318, 1.594], [1.603, 5.116, 12.194], [6.434, 6.431, 1.19], [2.589, 8.662, 13.316], [0.134, 10.839, 1.135], [9.225, 1.521, 8.609], [3.137, 10.829, 10.265], [6.193, 9.602, 12.657], [1.164, 1.761, 7.479], [6.082, 2.68, 8.088], [2.058, 9.181, 5.836], [5.556, 1.921, 1.73], [0.21, 6.295, 1.659], [2.59, 12.751, 13.019], [11.745, 3.322, 1.974]]}}, "structure_relaxed_by_dft": {"cubic_cell_side_angstrom": 13.985, "positions_angstrom": {"Ge": [[1.486, 1.751, 5.031], [10.411, 12.507, 2.275], [11.309, 6.911, 11.618], [11.742, 10.17, 9.816], [0.685, 5.919, 6.69], [13.979, 4.072, 0.122], [2.175, 1.279, 12.434], [1.646, 4.876, 3.034], [0.975, 7.476, 12.076], [12.78, 9.431, 5.676], [13.492, 13.728, 9.464], [3.086, 0.371, 8.101], [5.886, 13.519, 4.937], [10.959, 0.009, 9.497], [5.319, 12.857, 11.015], [8.694, 3.556, 5.393], [6.95, 8.085, 11.063], [1.421, 3.304, 9.605], [4.865, 1.561, 13.41], [12.372, 12.608, 0.835], [1.456, 12.934, 1.08], [4.376, 4.931, 5.733], [0.036, 12.656, 6.974], [10.465, 8.821, 3.585], [6.749, 4.407, 6.665], [10.008, 5.388, 8.253], [8.319, 6.067, 2.623], [4.54, 10.862, 8.219], [10.497, 4.355, 0.266], [5.023, 13.802, 2.575], [8.374, 11.405, 10.641], [11.451, 12.309, 12.548], [4.908, 1.136, 6.67], [6.583, 10.222, 2.64], [7.939, 12.878, 13.78], [4.111, 9.189, 11.619], [3.36, 5.298, 0.161], [4.166, 9.305, 4.641], [7.02, 5.057, 13.366], [3.546, 8.296, 7.64], [9.304, 1.259, 6.241], [12.812, 6.649, 9.577], [11.265, 12.363, 4.575], [12.015, 5.635, 3.053]], "Se": [[10.11, 10.37, 12.21], [8.27, 7.722, 4.251], [3.902, 2.594, 4.923], [10.093, 11.848, 8.755], [0.879, 7.932, 9.74], [11.798, 4.506, 12.298], [13.533, 11.676, 4.471], [11.431, 7.512, 7.821], [4.807, 7.257, 10.399], [8.281, 6.244, 11.756], [8.057, 9.244, 9.379], [8.137, 3.731, 3.103], [11.532, 0.466, 5.752], [5.444, 7.853, 6.038], [6.871, 0.687, 12.271], [8.205, 13.299, 5.383], [2.317, 3.24, 1.438], [13.933, 1.663, 10.956], [0.298, 4.032, 4.852], [2.624, 12.26, 7.118], [13.428, 4.506, 8.468], [4.999, 4.008, 12.589], [10.339, 0.283, 11.825], [10.294, 6.593, 1.213], [2.748, 13.186, 3.096], [10.299, 10.365, 5.61], [5.768, 12.153, 1.037], [10.575, 4.821, 5.879], [7.545, 6.121, 8.017], [3.517, 6.104, 3.803], [13.719, 0.608, 1.052], [4.297, 9.174, 2.339], [13.318, 11.845, 11.084], [3.745, 0.922, 10.367], [5.884, 11.084, 5.165], [8.473, 3.216, 13.756], [12.925, 8.084, 13.049], [6.089, 12.745, 8.616], [13.528, 10.406, 7.843], [9.743, 10.314, 1.704], [2.981, 5.377, 7.628], [8.961, 0.271, 1.648], [1.624, 5.138, 12.267], [6.439, 6.457, 1.213], [2.55, 8.728, 13.33], [0.108, 10.968, 1.087], [9.373, 1.601, 8.622], [3.126, 10.848, 10.289], [6.19, 9.627, 12.738], [1.154, 1.708, 7.556], [6.095, 2.613, 8.095], [2.121, 9.337, 5.719], [5.651, 1.903, 1.715], [0.248, 6.276, 1.653], [2.546, 12.888, 13.007], [11.726, 3.34, 2.016]]}}, "run_times": ["melt and quench on a learned NEP in LAMMPS, and an anneal on PET-MAD-S 1.6, 6 runs (100 atoms): 723 to 1,231 s each on 4 vCPUs (AMD EPYC, Intel Xeon).", "r²SCAN+rVV10 relaxation in VASP, 6 runs (100 atoms): 414 to 1,139 s each on 16 vCPUs (AMD EPYC, Intel Xeon).", "r²SCAN response to a field in VASP, 4 runs (100 atoms): 1,394 to 2,604 s each on 16 vCPUs (AMD EPYC, Intel Xeon).", "r²SCAN+rVV10 force constants in VASP, 4 runs (100 atoms): 352 to 466 s each on 16 vCPUs (Intel Xeon).", "r²SCAN+rVV10 elastic constants in VASP, 6 runs (100 atoms): 584 to 890 s each on 16 vCPUs (AMD EPYC, Intel Xeon).", "HSE06 levels in VASP, 4 runs (100 atoms): 144 to 190 s each on 16 vCPUs (AMD EPYC, Intel Xeon).", "r²SCAN optical spectrum in VASP, 4 runs (100 atoms): 378 to 600 s each on 16 vCPUs (AMD EPYC, Intel Xeon)."]}